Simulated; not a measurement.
{"formula": "SrPd4In6", "space_group": "I-42m", "property": "orbital make-up of the electronic states", "method": {"name": "r²SCAN, with Löwdin's projections of the states", "program": "our DFT code", "known_error": "In our tests on 61 crystals, our DFT code and VASP agreed within 0.05 eV on a centre and 1 point on a share nine times in ten, but another choice of orbitals often changes a share by 10 to 60% of itself, and typically moves a centre by 0.1 eV, or by 0.3 for an early metal's d and 0.7 for a metal's p."}, "notes": ["Our DFT code projects the states on free atoms' orbitals, made orthogonal by Löwdin's method, and our own script averages over energy, so counts and shares are approximate.", "A shell's centre is the mean energy of the middle 80% of its filled states, over all its element's atoms, and its marks are the means around their 10% and 90% points. Its count includes its share of the bonds, so a formally empty shell has one too.", "Energies are from the Fermi level, and states are counted down to −12 eV, or −17 for In 5s and In 5p. A shell may have gaps between its marks, so its centre is a mean and needn't be a level. Weight in a distant band can pull a mark far out, and the centre too.", "Densities of states are of both spins, and are converged to about 5%, except beside narrow peaks and in dips. Those at the Fermi level are averaged over about 0.1 eV, so beside a steep edge they take in its tail.", "The rest of the states lies in shells that aren't named, such as most elements' outer s, or in no orbital, as between the atoms. Most metals' empty p shells aren't projected on, so their neighbours' counts and shares take in part of that weight.", "The empty d shell of Sr is projected on for the shares, and not for the counts.", "The d shell of Sr is wide enough to take in part of the neighbours' states, so its weight at the Fermi level can be too high.", "These states are calculated without spin–orbit coupling, which would split In 5p."], "values": {"filled_shells": {"Pd 4d": {"electrons_per_atom": 9.3, "centre_eV": -3.21, "lower_mark_eV": -4.7, "upper_mark_eV": -2.1}, "In 5s": {"electrons_per_atom": 1.2, "centre_eV": -5.32, "lower_mark_eV": -7.7, "upper_mark_eV": -1.5}, "In 5p": {"electrons_per_atom": 2.0, "centre_eV": -2.69, "lower_mark_eV": -6.4, "upper_mark_eV": -0.3}}, "states_at_the_fermi_level_per_eV_per_atom": 0.52, "mean_states_per_eV_per_atom_in_ranges_from_the_fermi_level": {"−1.5 to 0 eV": 0.43, "−0.3 to 0 eV": 0.51, "0 to 0.3 eV": 0.4, "0 to 1.5 eV": 0.31}, "shares_at_the_fermi_level_percent": {"In 5p": 64, "Pd 4d": 13, "Sr 4d": 9, "In 5s": 7, "the rest": 6}, "states_at_the_fermi_level_per_eV_per_atom_of_its_element": {"Sr 4d": 0.54, "Pd 4d": 0.19, "In 5s": 0.069, "In 5p": 0.61}}, "structure": {"cell": {"a": 7.038, "c": 9.997}, "sites": [["Sr", "2a", 0, 0, 0], ["Pd", "8i", 0.1729, 0.1729, 0.4228], ["In", "4c", 0, 0.5, 0], ["In", "8i", 0.177, 0.177, 0.7033]], "relaxed_in": "r²SCAN", "starting_structure": "a calculated one from the Alexandria database"}, "ground_state": {"method": "r²SCAN", "program": "our DFT code", "energy_above_hull_meV_per_atom": 33, "magnetic_order": "none"}, "notes_on_the_results": {"notes": ["Within 1.5 eV of the Fermi level the density of states, per eV and atom and averaged over about 0.1 eV, is highest (0.54) at −0.05 eV. Within 1.5 eV of the Fermi level it is lowest (0.19) at +0.45 eV."]}, "run_times": {"this_property": ["Our DFT code, r²SCAN single point with density of states, 2 runs (11 atoms, 7×7×7 k-mesh, 13×13×13 k-mesh for the density of states): 53 to 54 s each on 16 vCPUs (AMD EPYC).", "Of these, the runs added for the analysis of the shells (methods run: r²SCAN) used 14 vCPU-minutes.", "Of these, the runs added for the analysis of the Fermi level (methods run: r²SCAN) used 14 vCPU-minutes.", "A calculation may also rest on runs that weren't added for it."]}}